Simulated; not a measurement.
{"formula": "VSn2", "space_group": "P6_222", "property": "Mössbauer parameters", "of": {"nucleus": "119Sn"}, "method": {"name": "r²SCAN", "program": "dft", "known_error": "In our tests its isomer shifts missed 27 measured ones by 0.12 mm/s on average, and its splittings were typically a quarter off, and too large for tin(II)."}, "notes": ["The parameters are for atoms at rest. Velocities are for the γ ray of 23.87 keV. The splitting has the sign of eQVzz, for the excited level's tabulated quadrupole moment Q of −132 mb (Stone, IAEA, INDC(NDS)-0833, 2021).", "The hyperfine field rests on the calculated magnetic order, leaves out its orbital and dipolar parts, and isn't given as a value. At Sb in Pd₂MnSb it was 15% too large (Phys. Rev. C 13, OSTI 7362589).", "The isomer shift is against CaSnO₃ or SnO₂, from the density at the nucleus by a straight line that is fitted to the measured shifts of 27 sites. How well it ranks similar crystals hasn't been tested.", "Spin–orbit coupling is left out, which can move the gradients at and beside Sn. In our tests it moved some heavy elements' by next to nothing, and Bi's in Bi₂Se₃ by over half.", "The gradients are those of the magnetic state, whose order, uneven filling of the orbitals or slight distortion can give a site a gradient or an asymmetry that the structure's symmetry forbids.", "The remaining notes are on the crystal's structure and ground state.", "r²SCAN puts grey tin, the reference for Sn, about 0.1 eV per atom too far below white tin, the metal (against the real difference in Mehl et al., arXiv:2010.07168). So a metal's formation energy can be about 0.1 eV too high for each Sn atom, as our fit to measured intermetallics also finds, with a wide scatter. That changes its energy above the hull only where elemental Sn is a competing phase.", "A non-collinear magnetic order, of which none was calculated, may be lower.", "r²SCAN can give a metal moments that are too large, or that the real one lacks, and can choose the wrong order.", "r²SCAN's large moments on V made several metals' volumes over 5% too large in our tests."], "structure": {"cell": {"a": 5.349, "c": 7.52}, "sites": [["V", "3c", 0.5, 0, 0], ["Sn", "6i", 0.1674, 0.3348, 0]], "relaxed_in": "r²SCAN", "starting_structure": "a guess, made by putting other elements into a known structure and scaling its cell"}, "values": {"sites": {"Sn": {"isomer_shift_mm_per_s": 2.09, "quadrupole_splitting_mm_per_s": 0.66, "Vzz_1e21_V_per_m2": -7.89, "asymmetry": 0.11, "Vzz_axis": "at 15° to its shortest bond (to V)", "contact_hyperfine_field_T": null}}}, "ground_state": {"method": "r²SCAN", "program": "dft", "energy_above_hull_meV_per_atom": 225, "magnetic_order": "antiferromagnetic"}, "notes_on_the_results": {"notes": ["At Sn the calculation gives a contact hyperfine field of size 33.6 T.", "By Löwdin's projections, Sn's valence shell holds 1.46 s and 2.76 p electrons, of which the p orbital along the axis of Vzz holds 0.99 electrons, and the two across it 0.89 each on average. These counts move charge from anions to cations, so they compare only between sites with like neighbours, and to about 0.03 electron. In our tests an imbalance of under 0.2 electron followed the gradient poorly. In a few test crystals an s electron was worth about +3.6 mm/s of shift, and a p electron −0.4.", "The remaining notes are on the crystal's structure and ground state.", "Another structure of this formula, one built by analogy in space group I4/mcm, lies 221 meV per atom below the crystal.", "Another structure of this formula, a measured one (COD 1528218) in space group Fddd, lies 187 meV per atom below the crystal."]}, "run_times": {"this_property": ["r²SCAN single point with electric field gradients, 2 runs (18 atoms, spin-polarised): 65 s (324 k-points) and 84 s (720 k-points) on 16 vCPUs (Intel Xeon).", "r²SCAN single point (18 atoms, 432 k-points, spin-polarised): 83 s on 16 vCPUs (Intel Xeon).", "Together these used 62 vCPU-minutes."]}}